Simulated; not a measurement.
{"formula": "La6SiP2Se3", "space_group": "C2/m", "property": "plasma frequency and Fermi velocity", "method": {"name": "r²SCAN+rVV10", "program": "The DFT code and BoltzTraP2 26.3.1", "known_error": "In our tests on 28 metals, its plasma frequencies missed the measured ones by 13% in the median and were mostly too high, most of all in the magnets Fe and FeSn, at 1.7 and 2.6 times the measured."}, "notes": ["BoltzTraP2 interpolated the bands from 1171 irreducible k-points. The sums over the Fermi surface are at 300 K, without spin–orbit coupling. The plasma frequency is Drude's, unscreened. All electrons are taken to have one mean free path λ, which isn't calculated. Correlations that make electrons heavier are left out."], "structure": {"cell": {"a": 18.854, "b": 4.302, "c": 8.662, "beta": 103.8}, "sites": [["La", "4i", 0.1639, 0, 0.0916], ["La", "4i", 0.17, 0, 0.5745], ["La", "4i", 0.4969, 0, 0.7557], ["Si", "2a", 0, 0, 0], ["P", "4i", 0.3321, 0, 0.6646], ["Se", "2c", 0, 0, 0.5], ["Se", "4i", 0.333, 0, 0.168]], "relaxed_in": "r²SCAN+rVV10", "starting_structure": "a calculated one from the Alexandria database"}, "values": {"plasma_frequency_eV": 3.53, "rms_fermi_velocity_1e5_m_per_s": 6.5, "resistivity_times_mean_free_path_1e-16_ohm_m2": 26.3, "lowest_plasma_frequency_eV": 3.35, "highest_plasma_frequency_eV": 3.64, "resistivity_times_mean_free_path_along_best_axis_1e-16_ohm_m2": 24.7, "resistivity_times_mean_free_path_along_worst_axis_1e-16_ohm_m2": 28.5}, "ground_state": {"method": "r²SCAN+rVV10", "program": "dft", "energy_above_hull_meV_per_atom": 7, "magnetic_order": "none"}, "notes_on_the_results": {"notes": ["The plasma frequency is 3.64 eV along b, 3.59 at 24° from [101] and 3.35 at 18° from [10−1], with a root mean square of 3.53. On their own k-mesh, these sums have 0.32 states per eV and atom at the Fermi level.", "The resistivity times λ is 24.7 × 10⁻¹⁶ Ω m² along b, 25.9 at 30° from [101] and 28.5 at 11° from [10−1], with a harmonic mean of 26.3."]}, "run_times": {"this_property": ["r²SCAN+rVV10 single point with band energies, 7 runs (12 atoms, 135 k-points): from 18 s (bands at 69 k-points) to 69 s (bands at 1,171 k-points) on 16 vCPUs (AMD EPYC), summing to 3.8 min.", "BoltzTraP2, band interpolation and Boltzmann transport, 4 runs (12 atoms, 4 bands): from 2 s (69 irreducible k-points) to 6 s (1,171 irreducible k-points) on 4 vCPUs (AMD EPYC), summing to 14 s.", "Together these used 62 vCPU-minutes."]}}